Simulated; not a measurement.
{"formula": "HfVInC", "space_group": "P-6m2", "property": "orbital make-up of the electronic states", "method": {"name": "r²SCAN, with Löwdin's projections of the states", "program": "our DFT code", "known_error": "In our tests on 61 crystals, our DFT code and VASP agreed within 0.05 eV on a centre and 1 point on a share nine times in ten, but another choice of orbitals often changes a share by 10 to 60% of itself, and typically moves a centre by 0.1 eV, or by 0.3 for an early metal's d and 0.7 for a metal's p."}, "notes": ["Our DFT code projects the states on free atoms' orbitals, made orthogonal by Löwdin's method, and our own script averages over energy, so counts and shares are approximate.", "A shell's centre is the mean energy of the middle 80% of its filled states, over all its element's atoms, and its marks are the means around their 10% and 90% points. Its count includes its share of the bonds, so a formally empty shell has one too.", "Energies are from the Fermi level, and states are counted down to −17 eV. A shell may have gaps between its marks, so its centre is a mean and needn't be a level. Weight in a distant band can pull a mark far out, and the centre too.", "Densities of states are of both spins, and are converged to about 5%, except beside narrow peaks and in dips. Those at the Fermi level are averaged over about 0.1 eV, so beside a steep edge they take in its tail.", "The rest of the states lies in shells that aren't named, such as most elements' outer s, or in no orbital, as between the atoms. Most metals' empty p shells aren't projected on, so their neighbours' counts and shares take in part of that weight.", "These states are calculated without spin–orbit coupling, which would split Hf 5d and In 5p.", "The remaining notes are on the crystal's structure and ground state.", "r²SCAN can give a metal moments that are too large, or that the real one lacks, and can choose the wrong order."], "values": {"filled_shells": {"Hf 5d": {"electrons_per_atom": 3.0, "centre_eV": null, "lower_mark_eV": null, "upper_mark_eV": -0.7}, "V 3d": {"electrons_per_atom": 3.8, "centre_eV": -2.17, "lower_mark_eV": -5.5, "upper_mark_eV": -0.4}, "In 5s": {"electrons_per_atom": 1.1, "centre_eV": -5.71, "lower_mark_eV": -8.7, "upper_mark_eV": -2.3}, "In 5p": {"electrons_per_atom": 2.3, "centre_eV": -3.07, "lower_mark_eV": null, "upper_mark_eV": -1.1}, "C 2p": {"electrons_per_atom": 3.3, "centre_eV": -4.04, "lower_mark_eV": -5.5, "upper_mark_eV": -2.9}}, "states_at_the_fermi_level_per_eV_per_atom": 0.33, "mean_states_per_eV_per_atom_in_ranges_from_the_fermi_level": {"−1.5 to 0 eV": 0.52, "−0.3 to 0 eV": 0.41, "0 to 0.3 eV": 0.42, "0 to 1.5 eV": 0.6}, "shares_at_the_fermi_level_percent": {"V 3d": 57, "Hf 5d": 24, "In 5p": 10, "C 2p": 3, "In 5s": 1, "the rest": 4}, "states_at_the_fermi_level_per_eV_per_atom_of_its_element": {"Hf 5d": 0.32, "V 3d": 0.75, "In 5s": 0.016, "In 5p": 0.13, "C 2p": 0.045}}, "structure": {"cell": {"a": 3.183, "c": 14.156}, "sites": [["Hf", "2g", 0, 0, 0.3218], ["V", "2h", "1/3", "2/3", 0.162], ["In", "1a", 0, 0, 0], ["In", "1d", "1/3", "2/3", 0.5], ["C", "2i", "2/3", "1/3", 0.2325]], "relaxed_in": "r²SCAN", "starting_structure": "a calculated one from the Open Quantum Materials Database"}, "ground_state": {"method": "r²SCAN", "program": "our DFT code", "energy_above_hull_meV_per_atom": 76, "magnetic_order": "antiferromagnetic"}, "notes_on_the_results": {"notes": ["Part of Hf 5d lies far down, among the s bands, which pull its lower mark down to −8.7 eV, and can pull its centre too, which comes out at −3.09 eV, so neither is given as a value.", "Part of In 5p lies far down, among the s bands, which pull its lower mark down to −7.4 eV, so that isn't given as a value.", "Within 1.5 eV of the Fermi level the density of states, per eV and atom and averaged over about 0.1 eV, is highest (0.89) at +0.70 eV. Within 1.5 eV of the Fermi level it is lowest (0.33) at the Fermi level."]}, "run_times": {"this_property": ["Our DFT code, r²SCAN single point with density of states (16 atoms, 507 k-points, 1,728-point k-mesh for the density of states, spin-polarised): 2.7 min on 16 vCPUs (Intel Xeon)."]}}